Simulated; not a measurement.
{"formula": "Cs2HfF6", "space_group": "P-3m1", "property": "lattice thermal conductivity", "of": {"temperature_K": 600}, "method": {"name": "the phonons' Boltzmann equation with three-phonon, four-phonon and isotope scattering, and wave-like tunnelling between branches, on forces from r²SCAN", "program": "The DFT code, phono3py 4.13 and FourPhonon 1.3, with our own scripts for the force constants", "known_error": "In our tests near 300 K, some in PBEsol, crystals that were too anharmonic for this method or had imaginary modes came out at 0.3 to 4 times the measured value."}, "notes": ["Wavevectors q are in the reciprocal axes of the conventional cell.", "The values leave out spin–orbit coupling.", "The remaining notes are on the crystal's structure and ground state.", "The gap of a halide in r²SCAN is typically 25 to 35% too narrow, by our tests."], "caution": "Some of these results are doubtful; see the notes after them.", "structure": {"cell": {"a": 6.382, "c": 4.982}, "sites": [["Cs", "2d", "1/3", "2/3", 0.3033], ["Hf", "1a", 0, 0, 0], ["F", "6i", 0.1514, 0.8486, 0.7778]], "relaxed_in": "r²SCAN", "starting_structure": "a measured one from the Crystallography Open Database"}, "values": {"conductivity_W_per_m_K": null}, "ground_state": {"method": "r²SCAN", "program": "dft", "energy_above_hull_meV_per_atom": 0, "magnetic_order": "none"}, "notes_on_the_results": {"notes": ["The conductivity isn't settled, since in displacements as large as thermal motion's at 600 K the cubic forces are 33.3% of the harmonic ones, and we trust force constants of the lattice at rest only up to 30%. The fitted force constants give no imaginary phonon.", "Its phonons' widths are on average 31.7% of their frequencies, counting none as over 100%, where we trust this perturbation theory only up to 8%. Without four-phonon scattering, whose calculated rates are unsure once they are so high, the mean width would be 8.7%. The solution itself came to 0.52 W/(m K), as a mean over directions. That and the figures below may be far off, and count as no values. In our tests, crystals that were too anharmonic mostly came out at 0.4 to 0.9 times their measured conductivities, but CuI at 4 times. The force constants were fitted to the forces in 100 randomly displaced supercells, with Born charges found by perturbation theory with r²SCAN.", "By direction, the solution came to 0.53 W/(m K) in the plane of a and b, and 0.49 along c.", "The heat capacity is 2.05 MJ/(m³ K). In displacements as large as classical thermal motion's, the cubic forces are 33% of the harmonic ones. The strongest bonds set that figure, which says little of a loosely held atom. Over all the modes, most of which carry little heat, the phonons' widths are on average 31.7% of their frequencies, and would be 8.7% without four-phonon scattering. Four-phonon collisions make 37% of the scattering of those that carry the heat.", "Half of the heat is carried by phonons below 35 cm⁻¹, and nine tenths below 192, in a spectrum that reaches 579 and whose widest gap runs from 253 to 449. Half is carried by free paths of over 2.0 nm, in modes that hold 1.7% of the heat capacity. Half is carried by phonons that are faster than 1.5 km/s, and half by those that live longer than 1.2 ps. These medians follow whichever modes still carry the heat, so more scattering can raise them.", "By frequency, in steps of 25 cm⁻¹ from zero, the shares of the heat are 35, 36, 12, 2, 1, 1, 2, 4, 4 and 2%, with 3% above 250. By branch, counted from the lowest at each wavevector, the first 6 carry 23, 22, 28, 2, 3 and 3%, and the other 21 together 20%.", "These are the 8 modes with the largest shares of the heat on this mesh of 1,053 wavevectors, each with its number of equivalent wavevectors, its frequency, speed and lifetime, and their joint share: branch 3 at q = (1/9, 0, 0), ×6, 19 cm⁻¹, 2.9 km/s, 7.0 ps, 6.7%; branch 1 at q = (1/9, 0, 0), ×6, 10 cm⁻¹, 1.5 km/s, 9.5 ps, 2.5%; branch 3 at q = (1/9, 0, 1/13), ×6, 23 cm⁻¹, 2.6 km/s, 3.3 ps, 2.1%; branch 3 at q = (0, 1/9, 1/13), ×6, 25 cm⁻¹, 2.8 km/s, 2.8 ps, 2.1%; branch 3 at q = (0, 0, 1/13), ×2, 13 cm⁻¹, 2.4 km/s, 11 ps, 1.9%; branch 2 at q = (1/9, 0, 0), ×6, 11 cm⁻¹, 1.6 km/s, 5.3 ps, 1.7%; branch 1 at q = (1/9, 0, 1/13), ×6, 12 cm⁻¹, 1.6 km/s, 7.1 ps, 1.6%; branch 3 at q = (1/9, 1/9, 1/13), ×12, 35 cm⁻¹, 2.6 km/s, 1.4 ps, 1.5%. The modes nearest Γ also stand for the longer waves that the mesh misses, so their shares, and those of the lowest frequencies, depend on the mesh. The four-phonon rates are sampled at random, so the lifetime and share of a mode that is scattered mostly that way can be far off.", "It would be 50% higher without four-phonon scattering, the same with one isotope of each element, and the same by relaxation times. Tunnelling between modes gives 57% of it, or 0.29 W/(m K), which is left out of the shares of the heat above. Our own correction for the longest sound waves, which phono3py's mesh samples poorly, gives 4% of the conductivity. In grains of 100 nm, whose walls scatter every phonon, it is 0.50 W/(m K), or 96% as much. That includes 0.29 W/(m K) of tunnelling, which was calculated again with the walls' scattering added to the modes' widths. Of the heat in those grains, tunnelling aside, half is carried below 37 cm⁻¹ and nine tenths below 198, and the lowest three branches carry 71%. With tunnelling, the conductivity within such a grain is 0.52 W/(m K) along a, 0.52 along b and 0.48 along c. Tunnelling isn't calculated again for the mean values without four-phonon scattering and with one isotope of each element, but is held at 0.29 W/(m K).", "By the fitted force constants, the lowest optical mode at Γ is 57 cm⁻¹, moving the atoms mostly along c, with 100% of its kinetic energy on Cs; and the lowest mode of the waves that double the cell, at M, is 36 cm⁻¹, moving the atoms mostly perpendicular to c, with 43% of its kinetic energy on Hf, 33% on Cs and 24% on F. Under 40 cm⁻¹ the fit can be off by tens of cm⁻¹, and can hide a weak instability. A mode can be low because its atoms are heavy, so these shares needn't show which atom is held most loosely.", "At 600 K its phonons are strongly damped. Heat then also shifts their frequencies, which is left out, and can change the value by a third or more.", "A separate calculation of its harmonic spectrum, by frozen waves, found no imaginary mode at its own wavevectors.", "The remaining notes are on the crystal's structure and ground state.", "Learned potentials relaxed some other structures of this formula and put them higher, and DFT didn't calculate them, so one may still be lower."]}, "run_times": {"this_property": ["Drawing of randomly displaced supercells: 1 s on 4 vCPUs (Intel Xeon).", "r²SCAN single point, 102 runs: from 8 s (27 atoms, 4 k-points) to 30 s (45 atoms, 6 k-points) on 4 vCPUs, summing to 29 min.", "r²SCAN single point, 2 runs (45 atoms, 9 k-points): 10 to 13 s each on 16 vCPUs (AMD EPYC).", "r²SCAN DFPT permittivity and Born charges with their ground state (9 atoms, 60 k-points, further k-points of its own for the field's response): 18 s on 4 vCPUs (AMD EPYC).", "phono3py and FourPhonon, phonon Boltzmann transport with three-phonon scattering and randomly sampled four-phonon processes, after a fit of force constants to given forces (9 atoms, 1,053 three-phonon q-points): 3.8 min on 16 vCPUs (AMD EPYC).", "Together these used 3.1 vCPU-hours."]}}